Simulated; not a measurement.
{"material": "amorphous SiO₂/largely crystalline HfO₂ with an oxide layer of 75% Pb and 25% Sc", "family": "dipole layers between amorphous silica and largely crystalline hafnia", "design": {"dopant": "Sc", "codopant": "Pb", "share": 75}, "added_cations_1e14_per_cm2": {"Pb": 5.44, "Sc": 1.81}, "method": "Learned potentials made this structure. NEP89 quenched the two films, and PET-MAD relaxed them, and then, with every mass set to 25 u, melted the middle of the stack at 5000 K, held it at 3200 K for 4.5 ps, cooled it to 1400 K in 9 ps and then to 100 K, and relaxed it. r²SCAN at 500 eV (PAW, Γ point, dipole correction) then relaxed it for up to 12 steps, towards 0.12 eV/Å. Atoms tagged 0 stayed where the potentials put them, and those tagged 2 moved as one body. The undoped stacks' and crystalline oxides' values were calculated beforehand in the DFT code, with the same PAW files. A threshold shift is the vacuum step of a blank, which is the same stack with a layer of HfO₂, less this stack's.", "check_against_measurements": "This method missed its check: for six elements, differences between mean shifts were 0.32 V off, where 0.25 was allowed and predicting no change gives 0.44. That supports a large change's direction, and not its size. The other quantities are unchecked. No measured shift was compared for Pb. Measured with Sc alone, in other stacks: −0.05 V for a whole film of its oxide, with fixed charge taken out (Adachi et al., ECS Transactions 11(4), 157, 2007).", "limits": "There is no silicon channel, gate metal or fixed charge, and the layer was put at the interface by hand. The potentials have no explicit long-range electrostatics. PET-MAD's energies favour large dipoles more than r²SCAN's do, so it probably exaggerates differences between layers. The slab's free faces can set its gap. The melt's height is fixed by an assumed volume for each oxide, which the added thickness mostly repeats.", "note": "This is one small glass. Its step scatters from glass to glass by 0.6 to 1.2 V, depending on the layer, so only the mean of many is a prediction. A state's shares are as the DFT code divides it among the atoms, and another division would give other shares.", "zero_of_the_shifts": "The blank only adds HfO₂ to HfO₂, which should shift nothing, yet its vacuum step lies 0.26 ± 0.05 V from that of the stack with no layer, for an unknown cause. So the zero of these shifts is unsure by about that much, and those from the blank were mostly more negative than the measured ones.", "threshold_shift_of_all_cells_V": {"mean": -0.781, "standard_error": 0.069, "cells": 127, "mean_from_the_stack_with_no_layer": -0.507}, "r2SCAN": {"vacuum_step_hafnia_less_silica_eV": -0.825, "slab_gap_eV": 4.112, "highest_filled_state_shares": {"Si": 0.03, "O": 0.88, "Hf": 0.01, "Pb": 0.08, "Sc": 0.0}, "lowest_empty_state_shares": {"Si": 0.01, "O": 0.41, "Hf": 0.04, "Pb": 0.44, "Sc": 0.09}, "threshold_shift_V": -0.441, "largest_force_left_eV_per_angstrom": 0.655, "dopants": {"Pb": {"effective_coordination_number": 3.73, "oxygen_bond_angstrom": 2.381, "share_of_its_oxygens_on_Si": 0.44, "share_of_its_oxygens_on_Hf": 0.5}, "Sc": {"effective_coordination_number": 4.93, "oxygen_bond_angstrom": 2.075, "share_of_its_oxygens_on_Si": 0.25, "share_of_its_oxygens_on_Hf": 0.62}}, "Si_O_Si_bridges": 44, "oxygens_on_one_Si": 7, "O_O_bonds": 0}, "structure_from_the_learned_potentials": {"cell_angstrom": [10.5, 10.5, 29.0], "elements": "Si O Si O O O O O O Si O O Si O O O Si O O O Si O O O Si O O O O O Si O Si Si Si Si Si Si O O O O O Si Si O O O Si O O Si O Si Si O O Si O Si O O O O Si O O O O O Si O O O O Hf O O O O Hf O O Hf O Hf Hf O O O O O Hf O Hf O Hf O Hf Hf Hf O Hf O Hf O Hf O Hf O O Hf O O Hf O Hf O O O O O O Hf Hf Hf Hf O O O O Hf O O O O O O O O O Hf O O Pb Sc Sc Pb O O O O Pb Pb O O Pb Pb O O O", "tags": "11010110011110111000000011111010111100011100100100101001100110111001000112222112122212121111211211121212221122211211221112111221122222221111221211111111111111111", "positions_angstrom": [[8.699, 4.824, 13.452], [7.895, 3.688, 12.587], [9.562, 9.841, 6.393], [10.27, 8.416, 11.745], [8.583, 8.67, 5.785], [1.624, 5.276, 11.923], [1.233, 2.62, 12.359], [3.155, 3.699, 7.948], [9.185, 4.072, 5.688], [3.185, 5.3, 11.463], [0.904, 0.282, 10.893], [7.826, 0.889, 12.338], [8.169, 8.669, 9.344], [2.905, 9.26, 7.681], [4.304, 7.566, 9.186], [5.6, 3.713, 9.514], [3.213, 8.701, 9.168], [1.441, 1.63, 7.384], [7.373, 2.01, 5.868], [2.531, 6.176, 7.398], [7.741, 3.559, 6.319], [5.068, 5.57, 7.678], [2.299, 7.861, 5.458], [6.284, 1.317, 8.139], [1.646, 1.728, 11.063], [1.541, 2.644, 9.733], [9.711, 9.232, 9.362], [3.688, 3.848, 12.004], [8.208, 4.976, 14.966], [8.574, 0.166, 7.41], [7.101, 10.046, 11.756], [7.752, 3.458, 7.975], [3.928, 10.168, 11.613], [6.707, 2.72, 8.985], [4.302, 2.475, 12.501], [7.365, 2.38, 11.791], [7.122, 0.737, 6.883], [2.515, 6.272, 5.78], [0.587, 4.054, 7.404], [3.137, 9.32, 12.682], [3.78, 9.966, 10.04], [3.326, 5.322, 9.845], [2.121, 0.061, 5.48], [1.067, 1.28, 5.815], [8.817, 7.665, 11.883], [4.037, 5.784, 5.304], [10.129, 0.573, 5.48], [1.72, 8.436, 9.879], [3.575, 5.255, 8.232], [0.416, 9.106, 6.905], [5.774, 2.357, 11.943], [7.108, 8.424, 6.484], [8.699, 6.292, 12.695], [5.492, 5.781, 6.117], [1.964, 9.177, 6.355], [7.274, 9.762, 10.158], [4.257, 2.036, 14.014], [1.657, 3.068, 8.12], [7.347, 8.009, 8.043], [1.242, 4.154, 13.061], [8.277, 7.368, 10.36], [6.373, 9.893, 6.325], [4.16, 6.411, 12.07], [3.306, 1.327, 11.606], [0.447, 9.228, 10.461], [0.985, 2.749, 5.106], [1.237, 5.369, 5.232], [7.729, 2.339, 10.232], [6.233, 7.219, 5.851], [6.572, 4.59, 5.791], [0.334, 4.105, 5.803], [7.773, 8.764, 12.538], [3.826, 3.114, 16.551], [2.213, 8.038, 22.074], [0.45, 3.105, 23.889], [3.962, 6.924, 22.36], [5.707, 5.518, 21.875], [9.215, 1.484, 18.252], [5.699, 8.988, 17.894], [7.466, 0.298, 23.826], [5.631, 10.313, 19.709], [3.958, 3.109, 23.887], [0.456, 0.296, 23.832], [3.956, 1.674, 22.362], [6.976, 2.709, 16.543], [0.462, 6.922, 22.367], [9.136, 5.304, 19.8], [7.454, 3.108, 23.885], [5.571, 3.786, 18.592], [2.051, 1.589, 18.199], [0.42, 9.408, 20.03], [0.423, 4.242, 19.826], [9.204, 4.257, 23.462], [0.413, 6.751, 20.251], [5.842, 5.458, 19.732], [2.2, 0.261, 21.877], [9.168, 0.048, 19.705], [5.508, 10.143, 12.064], [7.398, 2.681, 18.574], [2.204, 4.256, 23.462], [2.1, 0.106, 19.683], [5.706, 2.789, 22.067], [3.685, 8.737, 17.34], [3.954, 5.548, 23.828], [0.452, 1.671, 22.36], [3.968, 8.357, 23.889], [0.417, 7.974, 18.58], [7.486, 4.149, 20.086], [5.707, 4.258, 23.456], [7.461, 8.357, 23.887], [5.712, 8.041, 22.065], [7.447, 7.904, 18.104], [0.429, 1.462, 20.203], [9.205, 5.517, 21.881], [2.193, 5.554, 19.806], [3.061, 3.922, 19.366], [9.215, 9.51, 23.458], [9.215, 8.039, 22.073], [0.753, 4.129, 16.892], [1.8, 9.321, 17.896], [7.458, 9.372, 19.707], [0.466, 8.354, 23.894], [6.268, 6.245, 17.943], [3.976, 2.498, 18.436], [0.33, 2.792, 18.466], [7.457, 1.673, 22.356], [5.715, 9.506, 23.457], [7.484, 6.721, 20.189], [9.284, 6.562, 18.178], [5.709, 0.265, 21.875], [7.453, 5.55, 23.834], [7.462, 6.924, 22.361], [3.958, 0.298, 23.83], [2.203, 2.785, 22.077], [9.21, 0.264, 21.87], [2.198, 5.513, 21.879], [9.346, 9.153, 17.982], [7.461, 1.373, 20.206], [4.029, 6.438, 20.202], [0.253, 6.721, 15.871], [0.456, 5.546, 23.839], [2.213, 9.507, 23.462], [3.794, 9.41, 19.455], [9.204, 2.792, 22.069], [2.456, 1.907, 15.35], [1.958, 5.732, 16.094], [9.504, 5.232, 16.532], [6.046, 0.606, 15.981], [2.126, 4.362, 14.391], [8.983, 3.987, 18.11], [10.217, 4.336, 13.496], [3.901, 10.322, 16.24], [4.468, 7.883, 13.83], [9.61, 8.736, 15.511], [1.976, 6.592, 18.086], [5.714, 1.184, 18.24], [5.779, 4.486, 16.065], [5.842, 6.066, 10.077], [3.933, 1.323, 20.212], [3.38, 7.285, 15.874], [7.776, 7.92, 16.142]]}, "structure_after_r2SCAN": {"cell_angstrom": [10.5, 10.5, 29.0], "elements": "Si O Si O O O O O O Si O O Si O O O Si O O O Si O O O Si O O O O O Si O Si Si Si Si Si Si O O O O O Si Si O O O Si O O Si O Si Si O O Si O Si O O O O Si O O O O O Si O O O O Hf O O O O Hf O O Hf O Hf Hf O O O O O Hf O Hf O Hf O Hf Hf Hf O Hf O Hf O Hf O Hf O O Hf O O Hf O Hf O O O O O O Hf Hf Hf Hf O O O O Hf O O O O O O O O O Hf O O Pb Sc Sc Pb O O O O Pb Pb O O Pb Pb O O O", "tags": "11010110011110111000000011111010111100011100100100101001100110111001000112222112122212121111211211121212221122211211221112111221122222221111221211111111111111111", "positions_angstrom": [[8.539, 4.728, 13.345], [7.779, 3.64, 12.409], [9.562, 9.841, 6.393], [10.209, 8.358, 11.711], [8.583, 8.67, 5.785], [1.487, 5.115, 11.902], [1.105, 2.476, 12.315], [3.155, 3.699, 7.948], [9.185, 4.072, 5.688], [3.053, 5.206, 11.469], [0.827, 0.212, 10.797], [7.717, 0.801, 12.323], [8.119, 8.614, 9.355], [2.905, 9.26, 7.681], [4.188, 7.409, 9.141], [5.615, 3.724, 9.523], [3.15, 8.597, 9.142], [1.441, 1.63, 7.384], [7.373, 2.01, 5.868], [2.531, 6.176, 7.398], [7.741, 3.559, 6.319], [5.068, 5.57, 7.678], [2.299, 7.861, 5.458], [6.284, 1.317, 8.139], [1.554, 1.655, 10.988], [1.471, 2.641, 9.711], [9.651, 9.17, 9.327], [3.618, 3.777, 12.026], [7.85, 4.799, 14.784], [8.574, 0.166, 7.41], [7.0, 9.949, 11.757], [7.752, 3.458, 7.975], [3.833, 10.09, 11.603], [6.696, 2.712, 8.966], [4.166, 2.342, 12.392], [7.26, 2.271, 11.731], [7.122, 0.737, 6.883], [2.515, 6.272, 5.78], [0.587, 4.054, 7.404], [2.948, 9.362, 12.685], [3.775, 9.796, 10.044], [3.262, 5.228, 9.855], [2.121, 0.061, 5.48], [1.067, 1.28, 5.815], [8.766, 7.594, 11.852], [4.037, 5.784, 5.304], [10.129, 0.573, 5.48], [1.647, 8.352, 9.826], [3.575, 5.255, 8.232], [0.416, 9.106, 6.905], [5.668, 2.251, 11.894], [7.108, 8.424, 6.484], [8.644, 6.224, 12.663], [5.492, 5.781, 6.117], [1.964, 9.177, 6.355], [7.2, 9.685, 10.164], [4.0, 1.647, 13.804], [1.657, 3.068, 8.12], [7.347, 8.009, 8.043], [1.084, 3.99, 13.042], [8.225, 7.298, 10.34], [6.373, 9.893, 6.325], [3.974, 6.361, 12.081], [3.219, 1.266, 11.399], [0.383, 9.154, 10.414], [0.985, 2.749, 5.106], [1.237, 5.369, 5.232], [7.67, 2.228, 10.192], [6.233, 7.219, 5.851], [6.572, 4.59, 5.791], [0.334, 4.105, 5.803], [7.695, 8.667, 12.517], [3.718, 2.1, 16.293], [1.725, 7.594, 21.851], [-0.038, 2.661, 23.666], [3.474, 6.48, 22.138], [5.219, 5.074, 21.652], [8.762, 1.144, 18.054], [5.125, 8.436, 17.85], [6.978, -0.146, 23.603], [5.156, 9.872, 19.498], [3.47, 2.665, 23.665], [-0.032, -0.148, 23.609], [3.468, 1.229, 22.14], [6.571, 2.545, 16.407], [-0.026, 6.478, 22.145], [8.647, 4.915, 19.601], [6.966, 2.663, 23.662], [4.951, 3.377, 18.482], [1.562, 1.107, 17.9], [-0.093, 8.986, 19.785], [-0.076, 3.839, 19.71], [8.716, 3.813, 23.24], [-0.05, 6.334, 19.987], [5.381, 5.054, 19.527], [1.712, -0.183, 21.655], [8.688, -0.33, 19.466], [5.408, 10.009, 12.077], [6.952, 2.289, 18.393], [1.716, 3.812, 23.24], [1.564, -0.326, 19.447], [5.218, 2.345, 21.845], [3.151, 8.227, 17.226], [3.466, 5.104, 23.606], [-0.036, 1.227, 22.138], [3.48, 7.912, 23.666], [-0.076, 7.569, 18.295], [6.995, 3.737, 19.866], [5.219, 3.814, 23.234], [6.973, 7.913, 23.664], [5.224, 7.597, 21.843], [6.948, 7.527, 17.876], [-0.024, 1.066, 19.974], [8.717, 5.073, 21.659], [1.68, 5.123, 19.563], [2.229, 3.527, 18.613], [8.727, 9.065, 23.235], [8.727, 7.595, 21.851], [0.256, 3.866, 16.681], [1.291, 8.952, 17.655], [6.994, 8.972, 19.464], [-0.022, 7.91, 23.672], [5.894, 5.739, 17.689], [3.464, 2.035, 18.236], [-0.047, 2.486, 18.264], [6.969, 1.229, 22.134], [5.227, 9.062, 23.235], [6.987, 6.311, 19.989], [8.752, 6.211, 18.013], [5.221, -0.18, 21.652], [6.965, 5.106, 23.612], [6.974, 6.48, 22.139], [3.47, -0.146, 23.608], [1.715, 2.341, 21.854], [8.722, -0.18, 21.648], [1.71, 5.069, 21.656], [8.851, 8.798, 17.736], [7.002, 0.956, 20.007], [3.538, 5.902, 19.969], [-0.198, 6.551, 15.941], [-0.032, 5.102, 23.616], [1.725, 9.063, 23.24], [3.256, 9.018, 19.309], [8.716, 2.347, 21.846], [2.161, 0.976, 15.146], [1.498, 5.44, 15.958], [9.04, 4.913, 16.406], [5.522, 0.544, 15.682], [1.948, 4.179, 14.369], [8.568, 3.619, 17.955], [10.05, 4.221, 13.482], [3.448, 9.682, 15.929], [4.194, 7.825, 13.93], [9.052, 8.524, 15.371], [1.636, 6.336, 17.931], [5.296, 0.76, 18.069], [5.283, 4.222, 15.95], [5.747, 6.007, 10.208], [3.422, 0.957, 19.984], [3.016, 6.836, 15.722], [7.196, 7.667, 15.93]]}, "run_times": ["melt and quench of 2 cells with the learned potential PET-MAD, 64 runs (161 atoms): 2,574 to 8,389 s each on 4 vCPUs (AMD EPYC, Intel Xeon).", "r²SCAN relaxation, 128 runs (161 atoms): 114 to 1,259 s each on 16 vCPUs (AMD EPYC, Intel Xeon).", "HSE06 single point, 4 runs (161 atoms): 429 to 962 s each on 16 vCPUs (AMD EPYC, Intel Xeon)."]}